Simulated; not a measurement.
{"formula": "UHBr6", "space_group": "P-1", "property": "magnetic ground state among collinear orders", "method": {"name": "r²SCAN+rVV10", "program": "dft", "known_error": "On compounds of Ce, Yb and the actinides in our tests, it told rightly whether a magnet has a net moment or is an antiferromagnet in 29 of 41, and gave moments to 30 of 43 that have no magnetic order. Its competing phases and elements may have used any of our builds. Put on one zero, their energies agreed within 0.13 meV per atom in nine of ten, but about one magnetic run in fifty ended in another state."}, "notes": ["The moments are spins alone, and a site's is that within a sphere whose radius is about 0.4 of its atom's shortest bond.", "A label such as Br1 counts that element's sites, in the structure's order.", "The values with spin–orbit coupling rest on a further run, with no atom moved and the spins started along c. All the others leave it out. A small change in an actinide's spin doesn't show that the coupling matters little.", "A partly filled 5f shell has several states in r²SCAN, and a calculation can end in one that is up to 0.1 eV per atom above the lowest, with another gap and another ranking of the magnetic orders.", "The moments on uranium are the spins alone, without the orbital moment, which opposes the spin and is usually as large or larger. The real moments on uranium, and their order, may be quite different, or they may vanish.", "r²SCAN puts the filled 5f levels of uranium too high and the empty ones too low, so the real gap may be much wider than r²SCAN's, as it was by 1.5 to 2 eV in our tests of three dioxides.", "With spin–orbit coupling a gap in r²SCAN+rVV10 is usually too narrow, so it needn't be nearer the real one than the gap without."], "caution": "Some of these results are doubtful; see the notes after them.", "structure": {"cell": {"a": 6.845, "b": 7.243, "c": 6.737, "alpha": 64.06, "beta": 59.81, "gamma": 61.58}, "sites": [["U", "1a", 0, 0, 0], ["H", "1c", 0, 0.5, 0], ["Br", "2i", 0.0911, 0.7542, 0.3901], ["Br", "2i", 0.2319, 0.2743, 0.9221], ["Br", "2i", 0.4094, 0.7567, 0.751]], "relaxed_in": "r²SCAN+rVV10", "starting_structure": "a calculated one from the Alexandria database"}, "values": {"magnetic_order": "antiferromagnetic", "kind_of_order_is_decided_in_this_method": true, "net_moment_μB_per_formula_unit": 0.0, "site_moments_μB": {"U": [1.19, -1.19], "Br1": [0.05, -0.05], "Br3": [0.05, -0.05]}, "with_spin_orbit": {"sizes_of_spin_moments_μB": {"U": 1.09}}, "without_it_on_the_same_k_points": {"sizes_of_spin_moments_μB": {"U": 1.19}}, "list_of_orders": [{"order": "the ground state's order (spins opposed in none of the U–U pairs at 6.74 Å, none at 6.77 Å and all at 7.22 Å)", "energy_meV_per_magnetic_atom": -0.7}, {"order": "spins opposed in all of the U–U pairs at 6.74 Å, none at 6.77 Å and all at 7.22 Å", "energy_meV_per_magnetic_atom": -0.6}, {"order": "spins opposed in none of the U–U pairs at 6.74 Å, all at 6.77 Å and all at 7.22 Å", "energy_meV_per_magnetic_atom": -0.4}, {"order": "spins opposed in all of the U–U pairs at 6.74 Å, all at 6.77 Å and all at 7.22 Å", "energy_meV_per_magnetic_atom": -0.4}, {"order": "parallel spins", "energy_meV_per_magnetic_atom": 0}]}, "ground_state": {"method": "r²SCAN+rVV10", "program": "dft", "energy_above_hull_meV_per_atom": 8}, "notes_on_the_results": {"notes": ["By their coarse meshes of k-points, the list's energies can be several meV off.", "The lowest orders that were compared lie within 1 meV per magnetic atom of each other, so in this method the crystal would order only below about 10 K, if at all, unless other pairs of spins couple more strongly.", "The crystal's relaxation moved far from the starting structure.", "Spins are parallel out to 6.85 Å, and opposed in all of the U–U pairs at 7.22 Å and in all at 7.24 Å. The spins form alternating (010) layers, 6.1 Å apart. With its spins parallel, the net moment is 1.00 μB per formula unit, which counts the spin outside the spheres too.", "This is the lowest state found from 13 collinear starts. The list's distances and energies, per U, are from rougher runs with fewer k-points, on the structure relaxed from parallel spins. With the full k-points, and relaxed only where that promised a gain, this state lies 0.6 meV per U below parallel spins. Relaxing this order promised next to no gain, so its structure is the one to which the parallel start relaxed. The list leaves out further states, from −0.3 up."]}}